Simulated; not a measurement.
{"formula": "SrB4O6F2", "space_group": "P-1", "property": "Bader charges", "method": {"name": "r²SCAN, with Bader's analysis of the density", "program": "our DFT code", "known_error": "In our tests on over 100 crystals, our DFT code's and VASP's mean charges of an element differed by 0.01 e in the median, and by about 0.3 e at most, in perchlorates, where our DFT code's match a calculation with all the electrons."}, "notes": ["A Bader charge is not an oxidation state: in a salt it's usually smaller, and in an alloy it also counts how the atoms share the space.", "Our own script averages the atoms' charges, and gives any maximum of the density on a bond between two like atoms of a non-metal or metalloid to those atoms.", "The remaining notes are on the crystal's structure and ground state.", "The gap in r²SCAN is typically 20 to 30% too narrow, by our tests."], "values": {"mean_charges_e": {"Sr": 1.73, "B": 2.45, "O": -1.63, "F": -0.86}, "mean_basin_volumes_Å3": {"Sr": 16.8, "B": 1.4, "O": 16.1, "F": 15.9}}, "structure": {"cell": {"a": 6.485, "b": 6.56, "c": 9.236, "alpha": 68.4, "beta": 77.26, "gamma": 60.6}, "sites": [["Sr", "2i", 0.2064, 0.1218, 0.2667], ["B", "2i", 0.1245, 0.2281, 0.7298], ["B", "2i", 0.3178, 0.5959, 0.2801], ["B", "2i", 0.2897, 0.4318, 0.8282], ["B", "2i", 0.3492, 0.8073, 0.6997], ["O", "2i", 0.0837, 0.762, 0.2966], ["O", "2i", 0.1142, 0.4238, 0.7556], ["O", "2i", 0.2243, 0.6831, 0.8093], ["O", "2i", 0.3286, 0.0196, 0.7294], ["O", "2i", 0.3937, 0.3515, 0.3146], ["O", "2i", 0.4688, 0.6987, 0.2307], ["F", "2i", 0.2545, 0.892, 0.5452], ["F", "2i", 0.279, 0.3021, -0.008]], "relaxed_in": "r²SCAN", "starting_structure": "a calculated one from the Open Quantum Materials Database"}, "ground_state": {"method": "r²SCAN", "program": "our DFT code", "energy_above_hull_meV_per_atom": 4, "magnetic_order": "none"}, "notes_on_the_results": {"notes": ["The basins leave out 5% of the cell, where the density is under 0.001 electrons per bohr³."]}, "run_times": {"this_property": ["Our DFT code, r²SCAN single point with Bader charges (26 atoms, 144 k-points): 23 s on 16 vCPUs (AMD EPYC)."]}}